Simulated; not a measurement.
{"formula": "Ba2CaMg9", "space_group": "R-3m", "property": "relaxed structure and formation energy", "method": {"name": "r²SCAN", "program": "dft", "known_error": "On alloys and other crystals with few anions or none in our tests, it missed measured formation enthalpies by 0.05 eV per atom and volumes by 1.5% on average. Its competing phases and elements may have used any of our builds. Put on one zero, their energies agreed within 0.13 meV per atom in nine of ten, but about one magnetic run in fifty ended in another state."}, "notes": ["A learned potential took the relaxation's first steps, and DFT finished it. No distortion of lower symmetry was looked for, except any that an order of spins or orbitals brings, so the crystal may be unstable against one.", "The hull is built from a list of measured and predicted phases of these elements, in the same method. Most of those were relaxed by a learned potential and then loosely by DFT, which in a few left the potential's cell as it was.", "The states at the Fermi level are averaged over about 0.1 eV.", "A label such as Mg1 counts that element's sites, in the structure's order.", "The formation energy is relative to bcc Ba, fcc Ca and hcp Mg.", "Our list of phases has no other structure of this formula, so none was compared."], "structure": {"cell": {"a": 6.379, "c": 30.985}, "sites": [["Ba", "6c", 0, 0, 0.1429], ["Ca", "3a", 0, 0, 0], ["Mg", "3b", 0, 0, 0.5], ["Mg", "6c", 0, 0, 0.3337], ["Mg", "18h", 0.1668, 0.8332, 0.2538]], "relaxed_in": "r²SCAN", "before_relaxation": {"source": "a calculated one from the Alexandria database", "space_group": "R-3m", "cell": {"a": 6.365, "c": 31.273}, "sites": [["Ba", "6c", 0, 0, 0.1423], ["Ca", "3a", 0, 0, 0], ["Mg", "3b", 0, 0, 0.5], ["Mg", "6c", 0, 0, 0.334], ["Mg", "18h", 0.1665, 0.8335, 0.2538]]}}, "values": {"formation_energy_eV_per_atom": -0.04, "energy_above_hull_meV_per_atom": 57, "cohesive_energy_eV_per_atom": 1.84, "band_gap_eV": 0.0, "states_at_fermi_level_per_eV_per_atom": 0.73, "unenhanced_sommerfeld_coefficient_mJ_per_K2_per_mol_of_atoms": 1.72, "density_g_per_cm3": 2.43, "volume_Å3_per_atom": 30.33, "magnetic_order": "none", "dimensions_of_bonding": 3, "is_polar": false, "nearest_neighbours_Å": {"Mg–Mg": 3.07, "Ca–Mg": 3.68, "Ba–Mg": 3.75}, "neighbours": {"Ba": "12 Mg (6 at 3.75, 3 at 3.76 and 3 at 3.90 Å), 3 Ba at 3.97 Å and 1 Ca at 4.43 Å", "Ca": "18 Mg (6 at 3.68 and 12 at 4.03 Å) and 2 Ba at 4.43 Å", "Mg1": "6 Mg at 3.27 Å and 6 Ba at 3.76 Å [icosahedron]", "Mg2": "9 Mg (3 at 3.07, 3 at 3.09 and 3 at 3.68 Å) and 3 Ca at 3.68 Å", "Mg3": "7 Mg at 3.07 to 3.27 Å, 3 Ba (2 at 3.75 and 1 at 3.90 Å) and 2 Ca at 4.03 Å [icosahedron]"}, "lowest_mixture_of_other_formulas": [{"formula": "Ba6Mg23", "space_group": "Fm-3m", "share_of_atoms": 0.659, "formation_energy_eV_per_atom": -0.084, "structure_is_from": "the Materials Project"}, {"formula": "CaMg2", "space_group": "P6_3/mmc", "share_of_atoms": 0.25, "formation_energy_eV_per_atom": -0.131, "structure_is_from": "the Materials Project"}, {"formula": "BaMg2", "space_group": "P6_3/mmc", "share_of_atoms": 0.091, "formation_energy_eV_per_atom": -0.097, "structure_is_from": "the Materials Project"}], "energy_above_that_mixture_meV_per_atom": 57}, "notes_on_the_results": {"notes": ["No moments survive from a start with parallel spins. The first, coarse run had moments, which died in the relaxation."]}, "run_times": {"relaxation_and_ground_state": ["The learned potential PET-MAD, first guess at the structure, which DFT may not use (12 atoms): 10 s on 4 vCPUs (AMD EPYC).", "r²SCAN single point, 3 runs (12 atoms): from 9 s (108 k-points, light settings) to 17 s (108 k-points, spin-polarised, light settings) on 4 vCPUs (AMD EPYC), summing to 40 s.", "r²SCAN relaxation, 3 runs (12 atoms): from 12 s (256 k-points, 4 steps) to 19 s (108 k-points, spin-polarised, 5 steps) on 16 vCPUs (AMD EPYC), summing to 46 s.", "r²SCAN single point with band energies (12 atoms, 108 k-points, bands at 88 k-points): 8 s on 16 vCPUs (AMD EPYC).", "Together these used 18 vCPU-minutes."]}}